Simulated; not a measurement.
{"formula": "MgRu6Ga5", "space_group": "Immm", "property": "magnetic moments under pressure", "method": {"name": "r²SCAN, from cells of slightly less and more volume with the shape and atoms relaxed, at 0 K", "program": "dft", "known_error": "In our tests of r²SCAN on three strongly magnetic metals, the net moment's fall with pressure was within 12% of the measured one in two of them, but three times too small in YFe₂, and in 29 crystals whose d ln m/d ln V was 1 or more, another meta-GGA found no magnetic order in half, and typically differed by a factor of two in the rest."}, "caution": "The crystal's structure or ground state is in some doubt; see the notes after the results.", "values": {"log_moment_slope_with_log_volume": 4.7, "hydrostatic_bulk_modulus_GPa": 196}, "structure": {"cell": {"a": 4.264, "b": 6.05, "c": 12.788}, "sites": [["Mg", "2a", 0, 0, 0], ["Ru", "4h", 0, 0.2353, 0.5], ["Ru", "8l", 0, 0.2587, 0.1733], ["Ga", "2d", 0.5, 0, 0.5], ["Ga", "4i", 0, 0, 0.3323], ["Ga", "4j", 0.5, 0, 0.1571]], "relaxed_in": "r²SCAN", "starting_structure": "a calculated one from the Alexandria database"}, "ground_state": {"method": "r²SCAN", "program": "dft", "energy_above_hull_meV_per_atom": 25, "magnetic_order": "ferromagnetic", "kind_of_order_is_decided_in_this_method": false}, "notes_on_the_results": {"notes": ["With 2% less and more volume (steps of 0.02 in ln V), and the shape and atoms relaxed, in the same magnetic order, the pressure changes by +4.10 and −3.74 GPa, which is a bulk modulus of 196 GPa. Each 1% of volume changes a by 0.32%, b by 0.36% and c by 0.31%.", "The integral of the spin density's size, which is 0.22 μB per atom, changes by −11.36% when squeezed and by +7.43% when stretched, so d ln m/d ln V is 4.70. The net moment changes by −0.257 and +0.162 μB per formula unit.", "The remaining notes are on the crystal's structure and ground state.", "The magnetic order is undecided, since the lowest states are too close to rank with confidence. DFT often gives a metal weak moments that the real one lacks, so this one's may not be real.", "The ground state leaves out spin–orbit coupling, which is strong on Ru, and can change or remove the moments, and with them the order and any gap."]}, "run_times": {"this_property": ["r²SCAN relaxation in a fixed cell, 6 runs (12 atoms, 540 k-points, spin-polarised): from 31 s to 69 s (both of those: 3 steps) on 16 vCPUs, summing to 5.0 min."]}}